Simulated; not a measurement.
{"material": "Zr₂Si on AlN(0001)", "family": "contacts to nitride semiconductors", "design": {"semiconductor": "AlN", "face": "(0001)", "contact": "Zr2Si"}, "name": "Zr₂Si on AlN(0001)", "semiconductor": "AlN", "semiconductor_face": "(0001)", "contact": "Zr2Si", "contact_structure": "relaxed from COD 2310931", "contact_space_group": "I4/mcm", "spin": "none, so any magnetic order is left out", "terminating_element": null, "segregated_element": null, "method": "Periodic cells of alternating semiconductor and contact, each with two interfaces and its own orientation of the contact, which takes the strain. The learned potential PET-MAD chose each cell's endings and arrangement. Our DFT code then relaxed all but the semiconductor's middle in r²SCAN (PAW, 480 eV). A barrier joins r²SCAN's Fermi level to the bulk's HSE06 band edges through the electrostatic potential in that middle, with spin–orbit coupling in the valence edge. It is the named face's, and the interface energy is the mean of that face's and the opposite one's. The interface energy is against the bulk semiconductor and the strained contact, whose strain energy is the learned potential's, at the chemical potentials given, which are in the middle of any range that is left free, and against the pure element for any added atoms. That with no reservoir has each cell at the potentials that favour it least, of those that the two crystals allow. A relaxation has settled once its forces are under 0.12 eV/Å and the next step promises under 0.03 eV, or once they are under 0.35 eV/Å and two steps have gained under 0.03 eV.", "check_against_measurements": {"summary": "This method failed its comparison with measurements on such contacts. Against published electron barriers of 13 contacts on GaN and AlN, it was 1.16 eV off (root mean square), though studies of n-type and p-type layers differ by more than that among themselves. Within one study, the difference between two contacts was 1.00 eV off, which is worse than the 0.42 eV of predicting none. AlGaN₂, BN, most compounds and interface energies are unchecked. That comparison came before the search was made to favour stoichiometric faces, and a rerun of most of its cases was still worse than predicting none. The calculated gaps of GaN and AlN are 3.15 and 5.61 eV, against a measured 3.43 (Liu et al., MRS Proceedings) and 6.02 (Physical Review B 82, 075208, 2010). So these values are this method's, and aren't known to be a real contact's.", "properties": {}}, "notes": ["with one cell, the barrier is that of the arrangement found, and another search could give a different one", "on this polar face the barrier is rough, as the potential's slope in the semiconductor's middle is followed in a straight line to the face", "every interface is clean and at 0 K; the search lets the outer 3 to 4 Å of each crystal mix, which for a reactive metal can take up most or all of the contact, as that may be only 11 Å thick", "the search is short and can miss the lowest arrangement, and the barriers have no image lowering or band bending", "the k-mesh is shifted to leave out the zone's centre, so states at a band's very edge aren't sampled; a negative barrier means that the Fermi level lies in the band, and its size is rough", "VASP supplied the band edges' small steps from the k-mesh to the true extrema, and the spin–orbit shift", "in choosing the cells, any more or less N than a stoichiometric face has was priced at whichever end of the semiconductor's range of chemical potentials favours it least", "the search could add or remove outer atoms, so the element that meets the contact needn't be the one that usually ends this face"], "electron_barrier_eV": 2.5, "hole_barrier_eV": 3.1, "hse06_band_gap_eV": 5.61, "interface_energy_J_per_m2": 1.9, "interface_energy_with_no_reservoir_J_per_m2": 2.3, "values_are": "means over the cells", "cells_without_a_result": 0, "barrier_standard_error_eV": 0.27, "barrier_standard_error_is": "from the 0.27 eV by which such a contact's cells usually scatter", "chemical_potentials_against_the_elements_eV": {"Al": -1.63, "N": -1.63, "Zr": -0.63, "Si": -1.25}, "cells": [{"contact_face": "(110)", "contact_strains_percent": [1.6, -0.6], "area_angstrom2": 25.1, "formula": "Al27N27Si6Zr14", "electron_barrier_eV": 2.5, "hole_barrier_eV": 3.1, "interface_energy_J_per_m2": 1.9, "rough_electron_barrier_at_the_opposite_face_eV": 2.14, "k_mesh": [6, 6, 1], "largest_force_eV_per_angstrom": 0.104, "relaxation_settled": true, "thickest_mixed_layer_angstrom": 0.0, "contact_atoms": 20, "contact_atoms_over_3.6_angstrom_from_the_semiconductors": 14, "structure_from_the_learned_potential": {"lattice_angstrom": [[0.0, 5.38, 0.0], [-4.659, -2.69, 0.0], [0.814, 0.466, 38.309]], "species": ["Zr", "Si", "Si", "Zr", "Zr", "Zr", "N", "N", "N", "Al", "Al", "Al", "N", "N", "N", "Al", "Al", "Al", "N", "N", "N", "Al", "Al", "Al", "N", "N", "N", "Al", "Al", "Al", "N", "N", "N", "Al", "Al", "Al", "N", "N", "N", "Al", "Al", "Al", "N", "N", "N", "Al", "Al", "Al", "N", "N", "N", "Al", "Al", "Al", "N", "N", "N", "Al", "Al", "Al", "Zr", "Zr", "Zr", "Si", "Si", "Zr", "Zr", "Zr", "Zr", "Si", "Si", "Zr", "Zr", "Zr"], "cartesian_positions_angstrom": [[-3.898, -0.458, -15.073], [-3.898, 2.232, -14.27], [-1.568, 3.575, -14.27], [-1.576, 0.883, -13.32], [-4.657, 0.865, -12.039], [-3.126, -1.784, -12.037], [-4.606, 2.658, -10.337], [-1.553, 2.748, -10.338], [-3.157, -0.031, -10.326], [-1.55, -0.844, -9.659], [-3.058, 1.766, -9.657], [-0.048, 1.763, -9.648], [-1.552, -0.886, -7.792], [-3.095, 1.787, -7.792], [-0.012, 1.786, -7.788], [-3.11, -0.003, -7.163], [-4.654, 2.685, -7.161], [-1.554, 2.695, -7.161], [-3.108, -0.002, -5.287], [0.001, -0.002, -5.286], [-1.553, 2.691, -5.286], [-0.001, 1.792, -4.667], [-1.554, 4.483, -4.666], [-3.106, 1.792, -4.667], [0.0, 1.793, -2.781], [-1.553, 4.483, -2.781], [-3.106, 1.793, -2.781], [-3.106, 0.0, -2.193], [0.0, 0.0, -2.193], [-1.553, 2.69, -2.193], [-3.106, 0.0, -0.294], [0.0, 0.0, -0.294], [-1.553, 2.69, -0.294], [0.0, 1.793, 0.294], [-1.553, 4.483, 0.294], [-3.106, 1.793, 0.294], [0.0, 1.793, 2.193], [-1.553, 4.483, 2.193], [-3.106, 1.793, 2.193], [-3.106, 0.0, 2.781], [0.0, 0.0, 2.781], [-1.553, 2.69, 2.781], [-3.106, 0.0, 4.708], [-0.0, 0.001, 4.686], [-1.552, 2.689, 4.686], [-0.009, 1.788, 5.26], [-1.544, 4.478, 5.257], [-3.106, 1.805, 5.257], [-3.105, 1.815, 7.176], [-1.534, 4.474, 7.176], [-0.017, 1.784, 7.184], [-3.102, 0.003, 7.661], [-1.556, 2.693, 7.763], [0.0, 5.377, 7.762], [-3.099, 0.004, 9.526], [0.0, 5.375, 9.733], [-1.558, 2.692, 9.735], [-4.586, -0.855, 10.196], [-3.108, 1.708, 10.237], [-1.627, -0.855, 10.239], [-1.503, 2.65, 12.43], [-0.011, 0.061, 12.432], [-3.082, 0.009, 13.501], [-3.082, 2.7, 14.679], [-0.753, 4.042, 14.68], [-0.752, 1.353, 15.487], [-3.824, 1.292, 17.005], [-2.344, -1.272, 17.008], [-0.753, 1.354, 18.482], [-0.75, 4.044, 19.355], [-3.082, 2.698, 19.355], [-3.08, 0.009, 20.217], [-1.489, 2.633, 21.701], [-0.013, 0.079, 21.702]]}, "structure_relaxed_in_r2scan": {"lattice_angstrom": [[0.0, 5.38, 0.0], [-4.659, -2.69, 0.0], [0.823, 0.472, 38.247]], "species": ["Zr", "Si", "Si", "Zr", "Zr", "Zr", "N", "N", "N", "Al", "Al", "Al", "N", "N", "N", "Al", "Al", "Al", "N", "N", "N", "Al", "Al", "Al", "N", "N", "N", "Al", "Al", "Al", "N", "N", "N", "Al", "Al", "Al", "N", "N", "N", "Al", "Al", "Al", "N", "N", "N", "Al", "Al", "Al", "N", "N", "N", "Al", "Al", "Al", "N", "N", "N", "Al", "Al", "Al", "Zr", "Zr", "Zr", "Si", "Si", "Zr", "Zr", "Zr", "Zr", "Si", "Si", "Zr", "Zr", "Zr"], "cartesian_positions_angstrom": [[-3.904, -0.458, -15.076], [-3.91, 2.227, -14.264], [-1.579, 3.576, -14.268], [-1.591, 0.88, -13.39], [-4.678, 0.847, -12.042], [-3.147, -1.777, -12.042], [-4.604, 2.658, -10.274], [-1.554, 2.754, -10.274], [-3.164, -0.033, -10.289], [-1.552, -0.842, -9.661], [-3.06, 1.767, -9.662], [-0.052, 1.762, -9.648], [-1.554, -0.883, -7.761], [-3.095, 1.786, -7.761], [-0.009, 1.788, -7.756], [-3.11, -0.002, -7.169], [-4.653, 2.685, -7.172], [-1.554, 2.697, -7.172], [-3.107, -0.001, -5.27], [0.002, -0.001, -5.272], [-1.553, 2.692, -5.272], [-0.001, 1.793, -4.681], [-1.552, 4.484, -4.68], [-3.105, 1.793, -4.68], [0.0, 1.793, -2.781], [-1.553, 4.483, -2.781], [-3.106, 1.793, -2.781], [-3.106, 0.0, -2.193], [0.0, 0.0, -2.193], [-1.553, 2.69, -2.193], [-3.106, 0.0, -0.294], [0.0, 0.0, -0.294], [-1.553, 2.69, -0.294], [0.0, 1.793, 0.294], [-1.553, 4.483, 0.294], [-3.106, 1.793, 0.294], [0.0, 1.793, 2.193], [-1.553, 4.483, 2.193], [-3.106, 1.793, 2.193], [-3.106, 0.0, 2.781], [0.0, 0.0, 2.781], [-1.553, 2.69, 2.781], [-3.106, -0.0, 4.694], [0.0, 0.001, 4.673], [-1.552, 2.689, 4.673], [-0.01, 1.788, 5.275], [-1.543, 4.477, 5.272], [-3.106, 1.805, 5.272], [-3.106, 1.816, 7.17], [-1.533, 4.471, 7.169], [-0.018, 1.783, 7.176], [-3.101, 0.002, 7.688], [-1.555, 2.69, 7.803], [-0.001, 5.377, 7.802], [-3.093, 0.006, 9.526], [-0.001, 5.38, 9.735], [-1.552, 2.688, 9.735], [-4.565, -0.843, 10.241], [-3.11, 1.697, 10.29], [-1.638, -0.853, 10.297], [-1.512, 2.636, 12.42], [-0.014, 0.063, 12.42], [-3.085, 0.006, 13.447], [-3.085, 2.696, 14.671], [-0.761, 4.045, 14.672], [-0.747, 1.358, 15.471], [-3.823, 1.289, 16.994], [-2.349, -1.265, 16.992], [-0.757, 1.355, 18.436], [-0.756, 4.045, 19.322], [-3.085, 2.701, 19.322], [-3.085, 0.011, 20.172], [-1.49, 2.62, 21.652], [-0.03, 0.088, 21.652]]}}], "notes_on_the_results": {"notes": ["the search could add or remove atoms at the chemical potentials given, as if from a reservoir, and the interface energy includes what that gained; had the two crystals been their only source, with pure elements left over, the same cells would give 2.30 J/m², or less if those elements reacted in turn"]}, "run_times": ["structure search with the learned potential PET-MAD, 3 runs (74 to 144 atoms): 422 to 667 s each on 16 vCPUs (AMD EPYC).", "r²SCAN relaxation in our DFT code (74 atoms): 84 s on 16 vCPUs (AMD EPYC).", "r²SCAN single point in our DFT code (74 atoms): 207 s on 16 vCPUs (AMD EPYC)."]}